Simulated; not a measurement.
{"formula": "Y2ZnInAl", "space_group": "P2_1/m", "property": "orbital make-up of the electronic states", "method": {"name": "r²SCAN, with Löwdin's projections of the states", "program": "our DFT code", "known_error": "In our tests on 61 crystals, our DFT code and VASP agreed within 0.05 eV on a centre and 1 point on a share nine times in ten, but another choice of orbitals often changes a share by 10 to 60% of itself, and typically moves a centre by 0.1 eV, or by 0.3 for an early metal's d and 0.7 for a metal's p."}, "notes": ["Our DFT code projects the states on free atoms' orbitals, made orthogonal by Löwdin's method, and our own script averages over energy, so counts and shares are approximate.", "A shell's centre is the mean energy of the middle 80% of its filled states, over all its element's atoms, and its marks are the means around their 10% and 90% points. Its count includes its share of the bonds, so a formally empty shell has one too.", "In our tests against measurement (in arXiv:1505.05245 and arXiv:2007.11150), r²SCAN put the d states of Zn and Cd 1.6 to 3.2 eV too high.", "Energies are from the Fermi level, and states are counted down to −17 eV. A shell may have gaps between its marks, so its centre is a mean and needn't be a level. Weight in a distant band can pull a mark far out, and the centre too.", "Densities of states are of both spins, and are converged to about 5%, except beside narrow peaks and in dips. Those at the Fermi level are averaged over about 0.1 eV, so beside a steep edge they take in its tail.", "The rest of the states lies in shells that aren't named, such as most elements' outer s, or in no orbital, as between the atoms. Most metals' empty p shells aren't projected on, so their neighbours' counts and shares take in part of that weight.", "The d shell of Y is wide enough to take in part of the neighbours' states, so its weight in the filled states and at the Fermi level can be too high.", "These states are calculated without spin–orbit coupling, which would split In 5p."], "caution": "The crystal's structure or ground state is in some doubt; see the notes after the results.", "structure": {"cell": {"a": 7.509, "b": 4.396, "c": 7.55, "beta": 109.17}, "sites": [["Y", "2e", 0.0542, 0.25, 0.2012], ["Y", "2e", 0.6306, 0.25, 0.3779], ["Zn", "2e", 0.0696, 0.25, 0.586], ["In", "2e", 0.6603, 0.25, 0.8429], ["Al", "2e", 0.2986, 0.25, 0.9199]], "relaxed_in": "r²SCAN", "starting_structure": "a calculated one from the Alexandria database"}, "values": {"filled_shells": {"Y 4d": {"electrons_per_atom": 2.2, "centre_eV": -1.73, "lower_mark_eV": -5.4, "upper_mark_eV": -0.2}, "Zn 3d": {"electrons_per_atom": 9.9, "centre_eV": -7.46, "lower_mark_eV": -7.8, "upper_mark_eV": -7.1}, "In 5s": {"electrons_per_atom": 1.1, "centre_eV": -5.95, "lower_mark_eV": -8.2, "upper_mark_eV": -2.6}, "In 5p": {"electrons_per_atom": 2.5, "centre_eV": -2.36, "lower_mark_eV": -5.6, "upper_mark_eV": -0.7}, "Al 3p": {"electrons_per_atom": 2.4, "centre_eV": -2.82, "lower_mark_eV": -6.7, "upper_mark_eV": -0.7}}, "states_at_the_fermi_level_per_eV_per_atom": 0.53, "mean_states_per_eV_per_atom_in_ranges_from_the_fermi_level": {"−1.5 to 0 eV": 0.61, "−0.3 to 0 eV": 0.55, "0 to 0.3 eV": 0.57, "0 to 1.5 eV": 0.56}, "shares_at_the_fermi_level_percent": {"Y 4d": 68, "In 5p": 9, "Al 3p": 9, "In 5s": 1, "Zn 3d": 1, "the rest": 13}, "states_at_the_fermi_level_per_eV_per_atom_of_its_element": {"Y 4d": 0.91, "Zn 3d": 0.015, "In 5s": 0.018, "In 5p": 0.24, "Al 3p": 0.23}}, "ground_state": {"method": "r²SCAN", "program": "our DFT code", "energy_above_hull_meV_per_atom": 92, "magnetic_order": "ferromagnetic", "kind_of_order_is_decided_in_this_method": false}, "notes_on_the_results": {"notes": ["Within 1.5 eV of the Fermi level the density of states, per eV and atom and averaged over about 0.1 eV, is highest (0.79) at +0.40 eV. It stays above half of that from −2.18 to +1.13 eV, which reaches beyond those 1.5 eV. Within 1.5 eV of the Fermi level it is lowest (0.32) at +1.30 eV.", "The remaining notes are on the crystal's structure and ground state.", "The magnetic order is undecided, since a rougher run with opposed spins, which are slight within the atomic spheres, ended near or below parallel spins and wasn't followed up. DFT often gives a metal weak moments that the real one lacks, so this one's may not be real."]}, "run_times": {"this_property": ["Our DFT code, r²SCAN single point with density of states (10 atoms, 200 k-points, 1,350-point k-mesh for the density of states, spin-polarised): 74 s on 16 vCPUs (AMD EPYC)."]}}